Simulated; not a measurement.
{"formula": "Au2GaAlSe4", "space_group": "I-4", "property": "Bader charges", "method": {"name": "r²SCAN+rVV10, with Bader's analysis of the density", "program": "our DFT code", "known_error": "In our tests on over 100 crystals, our DFT code's and VASP's mean charges of an element differed by 0.01 e in the median, and by about 0.3 e at most, in perchlorates, where our DFT code's match a calculation with all the electrons."}, "notes": ["A Bader charge is not an oxidation state: in a salt it's usually smaller, and in an alloy it also counts how the atoms share the space.", "Our own script averages the atoms' charges, and gives any maximum of the density on a bond between two like atoms of a non-metal or metalloid to those atoms.", "The values leave out spin–orbit coupling.", "The remaining notes are on the crystal's structure and ground state.", "The ground state's two gaps alone don't show whether spin–orbit coupling has inverted the bands."], "caution": "The crystal's structure or ground state is in some doubt; see the notes after the results.", "structure": {"cell": {"a": 5.882, "c": 11.111}, "sites": [["Au", "2a", 0, 0, 0], ["Au", "2c", 0, 0.5, 0.25], ["Ga", "2b", 0, 0, 0.5], ["Al", "2d", 0, 0.5, 0.75], ["Se", "8g", 0.223, 0.2511, 0.6258]], "relaxed_in": "r²SCAN+rVV10", "starting_structure": "a calculated one from the Open Quantum Materials Database"}, "values": {"mean_charges_e": {"Au": 0.05, "Ga": 1.08, "Al": 2.2, "Se": -0.85}, "mean_basin_volumes_Å3": {"Au": 26.2, "Ga": 14.6, "Al": 6.5, "Se": 29.7}}, "ground_state": {"method": "r²SCAN+rVV10", "program": "our DFT code", "energy_above_hull_meV_per_atom": 112, "magnetic_order": "none"}, "notes_on_the_results": {"notes": ["The remaining notes are on the crystal's structure and ground state.", "In r²SCAN+rVV10, a gap as narrow as this crystal's is often half the real one, or less."]}, "run_times": {"this_property": ["Our DFT code, r²SCAN+rVV10 single point with Bader charges (8 atoms, 200 k-points): 35 s on 4 vCPUs (AMD EPYC)."]}}